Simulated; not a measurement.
{"reaction": "In(dmap)3 → In(dmap)2 + dmap", "what": "Loss of dmap from tris(1-dimethylamino-2-propoxo)indium as a radical, in the gas", "ligands": {"dmap": "1-dimethylamino-2-propoxo"}, "about": "Each species is calculated as one uncharged molecule in vacuum, in its lowest form found, whatever its form in a real solid, liquid or vapour. Molecules are chosen to fill series, and some have never been made.", "series": ["Loss of dmap from M(dmap)3 as a radical, in the gas", "Loss of X from InX3 as a radical, in the gas"], "method": {"program": "The DFT code, in Gaussian basis sets, with all electrons and scalar relativity (X2C).", "structures": "Shapes, conformers and spins were searched with the learned potential OrbMol-v2. The lowest few of each spin were then relaxed in PBE0-D3(BJ), which also gave the harmonic vibrations. That used x2c-TZVPPall on C and H, and the energies' basis on other atoms.", "energies": "Single points on those structures, each with a search for lower electronic states, in x2c-TZVPPall (quadruple zeta from K on) with added diffuse functions, and with no counterpoise correction. Open shells are unrestricted, and so is a singlet where that lowers it. Each species has the spin that is lowest in ωB97M-V, which is the main method. ωB97M(2) is a double hybrid.", "thermal_terms": "An ideal gas at 1 bar, of rigid rotors with PBE0-D3(BJ)'s unscaled harmonic vibrations. The entropy of modes under about 100 cm⁻¹ is damped by Grimme's formula. Only one conformer counts, so entropies and free energies of floppy molecules are rough. All the methods share these terms, and the spin–orbit shift.", "charges_and_bond_orders": "Intrinsic charges and spin populations come from the DFT code's own form of intrinsic atomic orbitals, and bond orders are Wiberg–Mayer indices in similar orbitals.", "spin_orbit_coupling": "Its shift is that of self-consistent two-component PBE0, in a triple-zeta basis with spin–orbit core potentials on heavy atoms. A light degenerate radical has its first-order lowering instead, and a free F, Cl or Br atom has its hydride's shift plus that lowering (an atom's from the DFT code's built-in PBE atom)."}, "check_against_measurements": "This reaction counts as unchecked, as the check had too few cases like it. On 36 measured main-group bond enthalpies (nearly all to H, halogens or alkyls, and none of them to Ga or In), ωB97M-V is off by a mean of 10 kJ/mol (3.1%), and passes the marks that were set beforehand.", "check_of_the_search": "Of 139 random reactions that were searched again, with 2.5 times the effort and other random starts, 0 of 263 species and 2 of 32 saddles came out over 4 kJ/mol lower. The largest fall in a barrier was 41 kJ/mol (13%). The reaction enthalpies moved by a mean of 0.1 kJ/mol (0.04%). That leaves out 1 whose repeat hadn't ended.", "products_less_reactants": {"enthalpy_at_298_K_kJ_per_mol": {"ωB97M-V": 355.1, "PBE0-D3(BJ)": 318.8, "r²SCAN-D4": 301.9, "ωB97M(2)": 357.2}, "agreement": "The 4 values agree on its sign. They span 55 kJ/mol, or 16% of ωB97M-V's.", "its_parts_kJ_per_mol": {"ωB97M-V electronic energy": 367.6, "spin–orbit shift": -0.1, "PBE0-D3(BJ) zero-point energy": -14.0, "heating to 298 K": 1.6}, "PBE0-D3(BJ)_entropy_at_298_K_J_per_mol_K": 228, "ωB97M-V_Gibbs_energy_at_1_bar_kJ_per_mol": {"298 K": 287, "500 K": 239, "700 K": 191}, "D3(BJ)_dispersion's_part_of_PBE0's_value_kJ_per_mol": 38.9}, "the_broken_bond_in_PBE0-D3(BJ)": {"ligand": "dmap", "binds": "by 2 of its 2 possible donor atoms", "distances_Å": {"In–O": 2.045, "In–N": 2.583}, "sum_of_those_bonds'_orders": 0.84, "ligand's_intrinsic_charge_e": -0.39, "ligand's_Bader_charge_e": -0.63, "electronic_energy_to_part_the_unrelaxed_fragments_kJ_per_mol": 373, "their_relaxation_afterwards_kJ_per_mol": {"the rest": -9, "the ligand": -34}}, "ceilings_on_the_rate": {"method": "A rough ceiling, as no path was searched: the equilibrium constant, times the rate at which the two products would rejoin if every collision of hard spheres 5 Å across did so, and at most kT/h. A barrier to rejoining, a change of spin or the need to line up makes the real rate lower, perhaps by powers of ten. It's the forward rate alone, in the high-pressure limit, so a small molecule at a reactor's pressure can be far slower, and a surface far faster. The rates aren't checked against measurements, and an error of 10 kJ/mol changes one 8-fold at 300 °C. The methods share their entropies, whose error can be tenfold too, and isn't in the spread.", "200 °C": {"log10_of_the_rate_per_s": {"ωB97M-V": -17.4, "PBE0-D3(BJ)": -13.4, "r²SCAN-D4": -11.6, "ωB97M(2)": -17.7}, "spread_across_methods_in_powers_of_ten": 6.1, "in_ωB97M-V": {"set_by": "the products' parting", "ΔH_kJ_per_mol": 354, "log10_of_the_prefactor_of_exp(−ΔH/RT)_per_s": 21.6}}, "300 °C": {"log10_of_the_rate_per_s": {"ωB97M-V": -10.6, "PBE0-D3(BJ)": -7.3, "r²SCAN-D4": -5.7, "ωB97M(2)": -10.8}, "spread_across_methods_in_powers_of_ten": 5.0, "in_ωB97M-V": {"set_by": "the products' parting", "ΔH_kJ_per_mol": 353, "log10_of_the_prefactor_of_exp(−ΔH/RT)_per_s": 21.6}}, "400 °C": {"log10_of_the_rate_per_s": {"ωB97M-V": -5.8, "PBE0-D3(BJ)": -2.9, "r²SCAN-D4": -1.6, "ωB97M(2)": -5.9}, "spread_across_methods_in_powers_of_ten": 4.3, "in_ωB97M-V": {"set_by": "the products' parting", "ΔH_kJ_per_mol": 352, "log10_of_the_prefactor_of_exp(−ΔH/RT)_per_s": 21.5}}}, "species": [{"species": "In(dmap)3", "name": "tris(1-dimethylamino-2-propoxo)indium", "formula": "C15H36InN3O3", "spin": "singlet", "starts_relaxed": {"by the learned potential": 40, "by DFT, until clearly higher": 3}, "in_PBE0-D3(BJ)": {"bonds_to_the_centre": [{"ligand": "dmap", "count": 1, "binds": "by 2 of its 2 possible donor atoms", "distances_Å": {"In–O": 2.045, "In–N": 2.583}, "sum_of_those_bonds'_orders": 0.84, "ligand's_intrinsic_charge_e": -0.39}, {"ligand": "dmap", "count": 1, "binds": "by 2 of its 2 possible donor atoms", "distances_Å": {"In–O": 2.062, "In–N": 2.439}, "sum_of_those_bonds'_orders": 0.85, "ligand's_intrinsic_charge_e": -0.38}, {"ligand": "dmap", "count": 1, "binds": "by 2 of its 2 possible donor atoms", "distances_Å": {"In–O": 2.076, "In–N": 2.455}, "sum_of_those_bonds'_orders": 0.84, "ligand's_intrinsic_charge_e": -0.38}], "angles_degrees": {"N–In–N": [94, 110, 151], "N–In–O": [74, 77, 82, 91, 98, 104, 166], "O–In–O": [98, 108, 152]}, "centre's_charge_e": {"intrinsic": 1.15, "Bader": 1.88}, "dipole_moment_D": 3.25, "highest_filled_level_eV": -6.14, "orbital_gap_eV": 5.85, "zero_point_energy_kJ_per_mol": 1359.7, "entropy_at_298_K_J_per_mol_K": 741, "strongest_harmonic_infrared_bands_[cm⁻¹,km/mol]": [[1179, 205], [2890, 180], [2989, 249], [3002, 336], [3111, 163]], "atoms_Å": "In 0.000 0.000 0.000; O 0.613 0.515 -1.882; C 1.945 0.509 -2.245; C 2.151 1.362 -3.484; C 2.838 1.026 -1.118; N 2.555 0.349 0.140; C 3.110 -0.996 0.162; C 3.073 1.080 1.282; H 2.279 -0.517 -2.496; H 1.531 0.986 -4.298; H 1.850 2.393 -3.280; H 3.195 1.357 -3.809; H 2.619 2.089 -0.981; H 3.903 0.935 -1.387; H 2.777 -1.556 -0.708; H 4.210 -0.968 0.153; H 2.769 -1.503 1.064; H 4.173 1.077 1.295; H 2.705 0.620 2.200; H 2.743 2.116 1.241; O 0.320 -0.871 1.842; C -0.176 -2.151 2.038; C -0.947 -2.233 3.345; C -1.086 -2.610 0.893; N -0.486 -2.353 -0.418; C 0.618 -3.262 -0.683; C -1.472 -2.465 -1.490; H 0.665 -2.867 2.110; H -1.805 -1.556 3.311; H -0.305 -1.931 4.173; H -1.309 -3.247 3.539; H -2.011 -2.030 0.931; H -1.333 -3.676 1.003; H 1.092 -2.996 -1.629; H 0.260 -4.298 -0.753; H 1.358 -3.208 0.112; H -1.000 -2.200 -2.437; H -1.858 -3.492 -1.558; H -2.282 -1.765 -1.302; O -2.047 0.179 -0.295; C -2.583 1.437 -0.121; C -4.093 1.358 0.025; C -1.985 2.082 1.122; N -0.518 2.150 1.065; C -0.086 3.253 0.213; C -0.003 2.310 2.422; H -2.368 2.086 -0.991; H -4.521 0.885 -0.859; H -4.543 2.348 0.140; H -4.353 0.749 0.895; H -2.247 1.448 1.973; H -2.391 3.088 1.302; H -0.479 4.211 0.579; H -0.424 3.091 -0.809; H 1.002 3.305 0.203; H -0.480 3.163 2.922; H -0.192 1.396 2.984; H 1.069 2.483 2.399"}}, {"species": "In(dmap)2", "name": "bis(1-dimethylamino-2-propoxo)indium", "formula": "C10H24InN2O2", "spin": "doublet", "⟨S²⟩_in_ωB97M-V": 0.753, "starts_relaxed": {"by the learned potential": 32, "by DFT, until clearly higher": 2}, "in_PBE0-D3(BJ)": {"bonds_to_the_centre": [{"ligand": "dmap", "count": 2, "binds": "by 2 of its 2 possible donor atoms", "distances_Å": {"In–O": 2.077, "In–N": 2.441}, "sum_of_those_bonds'_orders": 0.92, "ligand's_intrinsic_charge_e": -0.36}], "angles_degrees": {"N–In–N": [152], "N–In–O": [78, 86], "O–In–O": [108]}, "centre's_charge_e": {"intrinsic": 0.72, "Bader": 1.22}, "centre's_intrinsic_spin_population": 0.74, "dipole_moment_D": 0.87, "highest_filled_level_eV": -4.84, "orbital_gap_eV": 2.67, "zero_point_energy_kJ_per_mol": 904.2, "entropy_at_298_K_J_per_mol_K": 585, "strongest_harmonic_infrared_bands_[cm⁻¹,km/mol]": [[967, 109], [1176, 187], [2909, 192], [2985, 87], [3000, 363]], "atoms_Å": "In 0.000 0.000 0.000; O 1.224 -1.273 1.095; C 1.213 -2.617 0.764; C 1.355 -3.465 2.018; C -0.074 -3.015 0.038; N -0.364 -2.147 -1.103; C 0.568 -2.359 -2.200; C -1.740 -2.306 -1.552; H 2.068 -2.861 0.107; H 2.276 -3.199 2.538; H 1.386 -4.533 1.783; H 0.516 -3.277 2.692; H -0.024 -4.065 -0.288; H -0.908 -2.909 0.737; H 0.504 -3.387 -2.581; H 0.338 -1.669 -3.012; H 1.589 -2.171 -1.870; H -1.931 -3.334 -1.888; H -2.413 -2.046 -0.736; H -1.931 -1.628 -2.386; O -1.937 -0.206 0.724; C -2.258 0.450 1.899; C -3.216 -0.393 2.725; C -1.016 0.757 2.739; N 0.024 1.441 1.970; C 1.305 1.402 2.662; C -0.350 2.809 1.646; H -2.769 1.406 1.681; H -2.745 -1.343 2.987; H -3.515 0.118 3.645; H -4.112 -0.607 2.141; H -0.588 -0.192 3.075; H -1.285 1.351 3.625; H 1.601 0.364 2.803; H 1.247 1.915 3.632; H 2.062 1.898 2.053; H -1.274 2.822 1.070; H -0.494 3.407 2.557; H 0.435 3.269 1.046"}}, {"species": "dmap", "name": "1-dimethylamino-2-propoxyl radical", "formula": "C5H12NO", "smiles": "C[C@H]([O])CN(C)C", "spin": "doublet", "⟨S²⟩_in_ωB97M-V": 0.758}], "run_times": ["search over shapes, conformers and spins, with the learned potential OrbMol-v2, 3 runs (19 to 58 atoms): 47 to 1,253 s each on 4 vCPUs (AMD EPYC).", "PBE0-D3(BJ) relaxations and vibrations, in the DFT code (58 atoms): 1,432 s on 32 vCPUs (AMD EPYC).", "single points in four functionals, with PBE0's charges and bond orders, in the DFT code (58 atoms): 549 s on 32 vCPUs (Intel Xeon).", "PBE0-D3(BJ) relaxations and vibrations, in the DFT code (39 atoms): 1,256 s on 16 vCPUs (AMD EPYC).", "single points in four functionals, with PBE0's charges and bond orders, in the DFT code (39 atoms): 323 s on 16 vCPUs (AMD EPYC).", "PBE0-D3(BJ) relaxations and vibrations, in the DFT code (19 atoms): 68 s on 8 vCPUs (AMD EPYC).", "single points in four functionals, with PBE0's charges and bond orders, in the DFT code (19 atoms): 81 s on 8 vCPUs (AMD EPYC).", "PBE0 single points without and with spin–orbit coupling, in the DFT code, 2 runs (39 to 58 atoms): 88 to 271 s each on 16 vCPUs (AMD EPYC).", "PBE0 single points without and with spin–orbit coupling, in the DFT code (19 atoms): 89 s on 4 vCPUs (AMD EPYC).", "PBE0-D3(BJ) single points of the two unrelaxed fragments, in the DFT code (39 atoms): 30 s on 16 vCPUs (Intel Xeon)."]}